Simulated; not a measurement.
{"formula": "SrPt2Ge", "space_group": "Pnma", "property": "plasma frequency and Fermi velocity", "method": {"name": "r²SCAN", "program": "The DFT code and BoltzTraP2 26.3.1", "known_error": "In our tests on 28 metals, its plasma frequencies missed the measured ones by 13% in the median and were mostly too high, most of all in the magnets Fe and FeSn, at 1.7 and 2.6 times the measured."}, "notes": ["BoltzTraP2 interpolated the bands from 300 irreducible k-points. The sums over the Fermi surface are at 300 K, without spin–orbit coupling. The plasma frequency is Drude's, unscreened. All electrons are taken to have one mean free path λ, which isn't calculated. Correlations that make electrons heavier are left out."], "values": {"plasma_frequency_eV": 3.57, "rms_fermi_velocity_1e5_m_per_s": 5.2, "resistivity_times_mean_free_path_1e-16_ohm_m2": 21.3, "lowest_plasma_frequency_eV": 2.89, "highest_plasma_frequency_eV": 4.45, "resistivity_times_mean_free_path_along_best_axis_1e-16_ohm_m2": 14.0, "resistivity_times_mean_free_path_along_worst_axis_1e-16_ohm_m2": 31.4}, "structure": {"cell": {"a": 7.714, "b": 6.969, "c": 5.92}, "sites": [["Sr", "4c", 0.0205, 0.25, 0.134], ["Pt", "8d", 0.1642, 0.0557, 0.5938], ["Ge", "4c", 0.3652, 0.25, 0.8633]], "relaxed_in": "r²SCAN", "starting_structure": "a calculated one from the Alexandria database"}, "ground_state": {"method": "r²SCAN", "program": "dft", "energy_above_hull_meV_per_atom": 69, "magnetic_order": "none"}, "notes_on_the_results": {"notes": ["The plasma frequency is 4.45 eV along b, 3.17 along c and 2.89 along a, with a root mean square of 3.57. On their own k-mesh, these sums have 0.36 states per eV and atom at the Fermi level.", "The resistivity times λ is 14.0 × 10⁻¹⁶ Ω m² along b, 26.5 along c and 31.4 along a, with a harmonic mean of 21.3."]}, "run_times": {"this_property": ["r²SCAN single point with band energies, 5 runs (16 atoms, 160 k-points): from 24 s (bands at 54 k-points) to 69 s (bands at 320 k-points) on 16 vCPUs (Intel Xeon), summing to 3.7 min.", "BoltzTraP2, band interpolation and Boltzmann transport, 3 runs (16 atoms, 6 bands): from 3 s (300 irreducible k-points) to 6 s (128 irreducible k-points) on 4 vCPUs, summing to 14 s.", "Together these used 60 vCPU-minutes."]}}